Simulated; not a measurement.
{"formula": "HfTiZn4", "space_group": "Pmmm", "property": "altermagnetism and spin splitting", "method": {"name": "r²SCAN", "program": "dft", "known_error": "Its classing of a given order agreed with a second analysis for all 137 antiferromagnets in our tests, so it is as sure as the calculated order and structure."}, "notes": ["The values leave out spin–orbit coupling.", "The remaining notes are on the crystal's structure and ground state.", "r²SCAN can give a metal moments that are too large, or that the real one lacks, and can choose the wrong order."], "values": {"is_altermagnet": false, "largest_spin_moment_within_a_sphere_μB": 0.62}, "structure": {"cell": {"a": 3.007, "b": 4.261, "c": 7.386}, "sites": [["Hf", "1a", 0, 0, 0], ["Ti", "1g", 0, 0.5, 0.5], ["Zn", "2s", 0.5, 0, 0.3375], ["Zn", "2t", 0.5, 0.5, 0.1714]], "relaxed_in": "r²SCAN", "starting_structure": "a calculated one from the Alexandria database"}, "ground_state": {"method": "r²SCAN", "program": "dft", "energy_above_hull_meV_per_atom": 49, "magnetic_order": "antiferromagnetic"}, "notes_on_the_results": {"notes": ["In the calculated order, spins are parallel out to 3.01 Å, and opposed in all of the Ti–Ti pairs at 4.26 Å and in all at 5.22 Å. The real crystal's pattern can be another.", "It isn't an altermagnet, since a translation takes one spin's atoms to the other's, which makes the two spins' bands the same at every k-point. None of the orders that were searched is one."]}}